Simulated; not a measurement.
{"formula": "AgZnCo2F8", "space_group": "Cmmm", "property": "lattice thermal conductivity", "of": {"temperature_K": 300}, "method": {"name": "harmonic phonons by finite displacements in r²SCAN+U", "program": "Our DFT code for the forces and phonopy 4.13 for the interpolation, with our own scripts for the force constants and sums", "known_error": "In our tests of r²SCAN, 11 of 136 crystals with a measured structure had an imaginary mode, and in 7 crystals whose lowest mode was at 20i to 73i cm⁻¹, VASP's lay within 9 cm⁻¹ of it."}, "notes": ["Its magnetic state has less symmetry than its space group, as has any distortion that comes with it, which can split modes, and where it makes two kinds of one named point, the softer is listed.", "Wavevectors q are in the reciprocal axes of the conventional cell.", "The remaining notes are on the crystal's structure and ground state.", "r²SCAN+U can choose the wrong magnetic order, or give one to a crystal that really has none."], "caution": "The crystal's structure or ground state is in some doubt; see the notes after the results.", "structure": {"cell": {"a": 6.71, "b": 6.651, "c": 6.611}, "sites": [["Ag", "2a", 0, 0, 0], ["Zn", "2d", 0, 0, 0.5], ["Co", "4l", 0, 0.5, 0.2594], ["F", "4i", 0, 0.3155, 0], ["F", "4j", 0, 0.3037, 0.5], ["F", "8o", 0.206, 0, 0.2743]], "relaxed_in": "r²SCAN+U (U = 2.3 eV on Co)", "starting_structure": "a calculated one from the Alexandria database"}, "values": {"conductivity_W_per_m_K": null}, "ground_state": {"method": "r²SCAN+U", "program": "our DFT code", "energy_above_hull_meV_per_atom": 30, "magnetic_order": "antiferromagnetic"}, "notes_on_the_results": {"notes": ["No conductivity was calculated, since the Boltzmann equation needs every phonon to be real.", "There are imaginary modes at 2 of the 8 wavevectors that were calculated. The lowest calculated mode is 33i cm⁻¹ at q = (1, 0, 1/2). It has 71% of its kinetic energy on F, 16% on Co and 13% on Zn. F moves furthest. So the crystal would distort at 0 K, unless zero-point motion prevents it. Heat can make such a structure stable, which harmonic phonons can't show. The interpolation between the waves goes down to 56i cm⁻¹, which may be its own error.", "The remaining notes are on the crystal's structure and ground state.", "In its magnetic order, a distortion shifts atoms by up to 0.01 Å, which is averaged out in the structure that is given.", "The crystal has moments on Ag, which has no U, and in our tests on such compounds the gap in r²SCAN+U was typically a third of HSE06's."]}, "run_times": {"this_property": ["Our DFT code, r²SCAN+U single point, 178 runs (spin-polarised): from 1.9 min (24 atoms, 240 k-points) to 7.1 min (48 atoms, 120 k-points) on 16 vCPUs (AMD EPYC), summing to 11 h.", "Our DFT code, PBEsol+U single point, 4 runs (24 atoms, spin-polarised): from 11 s (16 k-points, light settings) to 26 s (36 k-points) on 4 vCPUs (AMD EPYC), summing to 78 s.", "Our DFT code, PBEsol+U single point, 2 runs (24 atoms, spin-polarised): 28 s (128 k-points) and 32 s (120 k-points) on 16 vCPUs (AMD EPYC).", "Our DFT code, PBEsol+U search for the lowest filling of the orbitals, 2 runs (24 atoms, 12 k-points, spin-polarised, light settings): 18 s to 4.2 min each on 4 vCPUs (AMD EPYC).", "Our DFT code, PBEsol+U relaxation (24 atoms, 72 k-points, spin-polarised, 8 steps): 47 s on 16 vCPUs (AMD EPYC).", "Our DFT code, PBEsol+U single point with band energies, 2 runs (24 atoms, 120 k-points, spin-polarised): 31 s (bands at 25 k-points) and 54 s (bands at 121 k-points) on 16 vCPUs (AMD EPYC).", "Our DFT code, PBEsol+U DFPT permittivity and Born charges with their ground state (24 atoms, 120 k-points, 240-point k-mesh for the field's response in a reduced basis, spin-polarised): 9.5 min on 32 vCPUs (AMD EPYC).", "phonopy, phonon spectrum and thermal properties from given force constants (12 atoms): 3 s on 4 vCPUs (AMD EPYC).", "phonopy, phonon density of states from given force constants (12 atoms): 2 s on 4 vCPUs (AMD EPYC).", "Together these used 185 vCPU-hours."]}}